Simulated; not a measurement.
{"material": "TiSi on H-terminated diamond(111)", "family": "contacts to diamond", "design": {"semiconductor": "diamond", "face": "(111)", "contact": "TiSi", "termination": "H"}, "name": "TiSi on H-terminated diamond(111)", "semiconductor": "diamond", "semiconductor_face": "(111)", "contact": "TiSi", "contact_structure": "FeB type", "contact_space_group": "Pnma", "spin": "none, so any magnetic order is left out", "terminating_element": "H", "segregated_element": null, "method": "Periodic cells of alternating semiconductor and contact, each with two interfaces and its own orientation of the contact, which takes the strain. The learned potential PET-MAD chose each cell's endings and arrangement. Our DFT code then relaxed all but the semiconductor's middle in r²SCAN (PAW, 480 eV). A barrier joins r²SCAN's Fermi level to the bulk's HSE06 band edges through the electrostatic potential in that middle, with spin–orbit coupling in the valence edge. It and the interface energy are means of the cell's two interfaces. The interface energy is against the bulk semiconductor and the strained contact, whose strain energy is the learned potential's, at the chemical potentials given, which are in the middle of any range that is left free, and against the pure element for any added atoms. That with no reservoir has each cell at the potentials that favour it least, of those that the two crystals allow. A relaxation has settled once its forces are under 0.12 eV/Å and the next step promises under 0.03 eV, or once they are under 0.35 eV/Å and two steps have gained under 0.03 eV.", "check_against_measurements": {"summary": "This method failed its comparison with measurements on such contacts. Against published hole barriers of 38 contacts on bare or terminated diamond, it was 0.62 eV off (root mean square), and 0.31 eV too high on average. The difference between two contacts or terminations was 0.66 eV off, which ties with the 0.67 eV of predicting none. Compounds and interface energies are unchecked. That comparison came before terminated faces were made to keep their order, and a rerun of most of those cases was no better. The calculated gap is 5.30 eV, against a measured 5.47 (as quoted by Baumann and Nemanich, Journal of Applied Physics 83, 2072, 1998). So these values are this method's, and aren't known to be a real contact's.", "properties": {}}, "notes": ["with one cell, the barrier is that of the arrangement found, and another search could give a different one", "every interface is clean and at 0 K; the search lets the outer 3 to 4 Å of each crystal mix, which for a reactive metal can take up most or all of the contact, as that may be only 11 Å thick", "the search is short and can miss the lowest arrangement, and the barriers have no image lowering or band bending", "the k-mesh is shifted to leave out the zone's centre, so states at a band's very edge aren't sampled; a negative barrier means that the Fermi level lies in the band, and its size is rough", "VASP supplied the band edges' small steps from the k-mesh to the true extrema, and the spin–orbit shift", "each face has one terminating atom for each of its outer atoms, and the search favoured arrangements that keep that layer on it under the contact"], "electron_barrier_eV": 4.7, "hole_barrier_eV": 0.6, "hse06_band_gap_eV": 5.3, "interface_energy_J_per_m2": 0.95, "interface_energy_with_no_reservoir_J_per_m2": 0.95, "values_are": "means over the cells", "cells_without_a_result": 0, "barrier_standard_error_eV": 0.14, "barrier_standard_error_is": "from the 0.14 eV by which such a contact's cells usually scatter", "chemical_potentials_against_the_elements_eV": {"C": 0.0, "Ti": -0.8, "Si": -0.8}, "cells": [{"contact_face": "(001)", "contact_strains_percent": [4.0, 0.5], "area_angstrom2": 49.4, "formula": "C198H18Si24Ti24", "electron_barrier_eV": 4.7, "hole_barrier_eV": 0.6, "interface_energy_J_per_m2": 0.95, "k_mesh": [4, 4, 1], "largest_force_eV_per_angstrom": 0.338, "relaxation_settled": true, "thickest_mixed_layer_angstrom": 0.0, "contact_atoms": 48, "contact_atoms_over_3.6_angstrom_from_the_semiconductors": 48, "structure_from_the_learned_potential": {"lattice_angstrom": [[7.553, 0.0, 0.0], [-3.777, 6.541, 0.0], [-1.706, 1.482, 42.048]], "species": ["Si", "Si", "Ti", "Ti", "Ti", "Ti", "Si", "Si", "Ti", "Ti", "Si", "Si", "H", "H", "H", "H", "H", "H", "H", "H", "H", "C", "C", "C", "C", "C", "C", "C", "C", "C", "C", "C", "C", "C", "C", "C", "C", "C", "C", "C", "C", "C", "C", "C", "C", "C", "C", "C", "C", "C", "C", "C", "C", "C", "C", "C", "C", "C", "C", "C", "C", "C", "C", "C", "C", "C", "C", "C", "C", "C", "C", "C", "C", "C", "C", "C", "C", "C", "C", "C", "C", "C", "C", "C", "C", "C", "C", "C", "C", "C", "C", "C", "C", "C", "C", "C", "C", "C", "C", "C", "C", "C", "C", "C", "C", "C", "C", "C", "C", "C", "C", "C", "C", "C", "C", "C", "C", "C", "C", "C", "C", "C", "C", "C", "C", "C", "C", "C", "C", "C", "C", "C", "C", "C", "C", "C", "C", "C", "C", "C", "C", "C", "C", "C", "C", "C", "C", "C", "C", "C", "C", "C", "C", "C", "C", "C", "C", "C", "C", "C", "C", "C", "C", "C", "C", "C", "C", "C", "C", "C", "C", "C", "C", "C", "C", "C", "C", "C", "C", "C", "C", "C", "C", "C", "C", "C", "C", "C", "C", "C", "C", "C", "C", "C", "C", "C", "C", "C", "C", "C", "C", "C", "C", "C", "C", "C", "C", "C", "C", "C", "C", "C", "C", "C", "C", "C", "C", "C", "C", "H", "H", "H", "H", "H", "H", "H", "H", "H", "Si", "Si", "Ti", "Ti", "Si", "Si", "Ti", "Ti", "Ti", "Si", "Ti", "Si", "Si", "Si", "Ti", "Ti", "Ti", "Ti", "Si", "Si", "Si", "Si", "Ti", "Ti", "Ti", "Ti", "Si", "Si", "Si", "Si", "Ti", "Ti", "Ti", "Ti", "Si", "Si"], "cartesian_positions_angstrom": [[-1.906, 5.7, -16.79], [1.87, 5.699, -16.79], [3.758, 0.967, -16.795], [-0.018, 0.964, -16.795], [1.875, 3.286, -15.483], [-1.906, 3.286, -15.483], [-0.016, 5.127, -15.255], [3.761, 5.123, -15.245], [1.872, 0.25, -14.444], [5.656, 0.249, -14.444], [-0.015, 1.942, -14.373], [3.762, 1.936, -14.363], [-1.254, 6.545, -11.615], [5.041, 0.007, -11.614], [1.256, 2.186, -11.6], [2.529, 4.362, -11.608], [-0.001, 4.35, -11.608], [5.03, 4.354, -11.604], [7.547, 0.002, -11.606], [-1.261, 2.182, -11.6], [3.784, 2.19, -11.597], [1.259, 2.184, -10.501], [2.521, 4.362, -10.506], [0.002, 4.362, -10.506], [-1.257, 6.542, -10.503], [5.034, 4.359, -10.502], [3.772, 6.542, -10.502], [1.259, 6.542, -10.502], [-1.26, 2.183, -10.502], [3.78, 2.182, -10.5], [1.259, 0.726, -10.023], [3.778, 0.729, -10.022], [1.261, 5.087, -10.023], [-1.259, 5.086, -10.028], [6.292, 0.731, -10.025], [-0.002, 2.909, -10.02], [3.779, 5.088, -10.019], [2.521, 2.908, -10.017], [5.037, 2.908, -10.02], [1.262, 5.088, -8.478], [2.52, 2.907, -8.476], [1.258, 0.726, -8.476], [6.292, 0.726, -8.478], [-1.259, 5.085, -8.481], [0.001, 2.906, -8.475], [3.776, 0.727, -8.477], [3.776, 5.088, -8.476], [5.034, 2.908, -8.478], [-0.002, 1.452, -7.967], [-2.516, 5.813, -7.961], [2.517, 1.452, -7.962], [0.001, 5.813, -7.966], [1.26, 3.634, -7.965], [2.518, 5.815, -7.964], [3.777, 3.635, -7.961], [-1.26, 3.632, -7.962], [5.035, 1.454, -7.965], [-2.517, 5.813, -6.417], [-0.001, 1.452, -6.424], [1.258, 3.635, -6.424], [3.777, 3.634, -6.421], [2.516, 1.456, -6.42], [0.0, 5.814, -6.424], [2.517, 5.814, -6.424], [5.034, 1.456, -6.422], [-1.261, 3.632, -6.419], [1.257, 6.541, -5.909], [2.517, 4.361, -5.906], [1.256, 2.182, -5.908], [-1.257, 6.542, -5.907], [-0.001, 4.361, -5.908], [3.776, 6.539, -5.906], [3.773, 2.18, -5.906], [-1.256, 2.178, -5.908], [5.034, 4.361, -5.904], [5.036, 0.0, -4.368], [-2.519, 4.36, -4.366], [7.553, 0.0, -4.365], [1.257, 2.179, -4.366], [2.516, 4.363, -4.369], [3.773, 2.178, -4.368], [0.001, 4.359, -4.369], [2.518, -0.001, -4.366], [-1.261, 2.179, -4.368], [5.032, 2.906, -3.854], [3.774, 5.085, -3.856], [6.295, 0.727, -3.852], [-0.003, 2.907, -3.853], [-1.258, 5.084, -3.858], [1.26, 0.726, -3.855], [2.516, 2.91, -3.854], [1.258, 5.086, -3.853], [3.777, 0.726, -3.854], [5.036, 2.907, -2.313], [3.777, 5.088, -2.313], [6.294, 0.727, -2.313], [0.0, 2.907, -2.313], [-1.259, 5.088, -2.313], [1.259, 0.727, -2.313], [2.518, 2.907, -2.313], [1.259, 5.088, -2.313], [3.777, 0.727, -2.313], [-1.259, 3.634, -1.799], [-2.518, 5.814, -1.799], [0.0, 1.454, -1.799], [1.259, 3.634, -1.799], [0.0, 5.814, -1.799], [2.518, 1.454, -1.799], [3.777, 3.634, -1.799], [2.518, 5.814, -1.799], [5.036, 1.454, -1.799], [-1.259, 3.634, -0.257], [-2.518, 5.814, -0.257], [0.0, 1.454, -0.257], [1.259, 3.634, -0.257], [0.0, 5.814, -0.257], [2.518, 1.454, -0.257], [3.777, 3.634, -0.257], [2.518, 5.814, -0.257], [5.036, 1.454, -0.257], [0.0, 4.361, 0.257], [-1.259, 6.541, 0.257], [1.259, 2.18, 0.257], [2.518, 4.361, 0.257], [1.259, 6.541, 0.257], [3.777, 2.18, 0.257], [5.036, 4.361, 0.257], [0.0, 0.0, 0.257], [-1.259, 2.18, 0.257], [0.0, 4.361, 1.799], [-1.259, 6.541, 1.799], [1.259, 2.18, 1.799], [2.518, 4.361, 1.799], [1.259, 6.541, 1.799], [3.777, 2.18, 1.799], [5.036, 4.361, 1.799], [0.0, 0.0, 1.799], [-1.259, 2.18, 1.799], [1.259, 5.088, 2.313], [3.777, 0.727, 2.313], [2.518, 2.907, 2.313], [3.777, 5.088, 2.313], [6.294, 0.727, 2.313], [5.036, 2.907, 2.313], [-1.259, 5.088, 2.313], [1.259, 0.727, 2.313], [0.0, 2.907, 2.313], [1.258, 5.086, 3.854], [3.777, 0.727, 3.855], [2.519, 2.904, 3.853], [3.775, 5.087, 3.856], [6.293, 0.728, 3.856], [5.035, 2.906, 3.856], [-1.26, 5.088, 3.856], [1.259, 0.726, 3.855], [0.002, 2.906, 3.853], [5.035, 1.453, 4.369], [-2.519, 5.814, 4.367], [3.776, 3.634, 4.368], [-0.001, 1.453, 4.369], [-1.257, 3.633, 4.367], [2.515, 5.815, 4.367], [1.261, 3.633, 4.368], [0.0, 5.814, 4.366], [2.518, 1.452, 4.368], [-2.518, 5.814, 5.906], [5.036, 1.453, 5.909], [0.0, 1.452, 5.908], [3.776, 3.633, 5.907], [-1.258, 3.634, 5.908], [2.517, 1.456, 5.907], [2.517, 5.816, 5.908], [1.261, 3.634, 5.91], [-0.001, 5.815, 5.907], [1.258, 2.179, 6.425], [3.777, 2.179, 6.422], [-1.26, 6.543, 6.421], [-2.518, 4.361, 6.422], [5.034, -0.0, 6.424], [-1.258, 2.181, 6.423], [3.778, 6.54, 6.422], [0.0, 4.361, 6.424], [2.52, 4.362, 6.424], [3.775, 2.178, 7.963], [1.259, 2.18, 7.966], [2.516, 0.001, 7.964], [2.518, 4.362, 7.966], [-1.259, 2.181, 7.967], [0.001, 4.361, 7.966], [5.036, 4.36, 7.966], [1.257, 6.541, 7.965], [7.552, -0.001, 7.965], [2.518, 2.906, 8.476], [1.259, 5.09, 8.477], [-1.258, 5.089, 8.477], [5.033, 2.905, 8.476], [3.776, 0.726, 8.477], [1.257, 0.727, 8.48], [3.778, 5.087, 8.48], [0.0, 2.907, 8.476], [6.292, 0.725, 8.476], [2.518, 2.908, 10.018], [5.034, 2.907, 10.018], [-1.257, 5.087, 10.023], [-0.0, 2.908, 10.02], [3.775, 0.729, 10.022], [1.26, 0.728, 10.024], [3.777, 5.085, 10.026], [6.292, 0.729, 10.024], [1.26, 5.088, 10.024], [-2.517, 5.814, 10.498], [3.776, 3.632, 10.502], [1.26, 3.634, 10.502], [-1.261, 3.633, 10.502], [0.0, 5.816, 10.501], [2.518, 5.815, 10.502], [2.518, 1.456, 10.505], [5.033, 1.455, 10.507], [-0.001, 1.454, 10.506], [3.78, 3.625, 11.599], [1.261, 3.632, 11.6], [-1.262, 3.631, 11.601], [0.004, 5.82, 11.604], [2.529, 1.459, 11.607], [-2.521, 5.812, 11.608], [5.025, 1.459, 11.609], [-0.004, 1.461, 11.608], [2.522, 5.813, 11.615], [3.939, 3.886, 14.326], [0.164, 3.882, 14.332], [-1.725, 5.569, 14.387], [2.047, 5.571, 14.391], [3.938, 0.696, 15.193], [0.163, 0.691, 15.202], [5.826, 2.53, 15.44], [2.053, 2.531, 15.44], [3.942, 4.848, 16.756], [2.053, 0.117, 16.74], [0.165, 4.85, 16.755], [5.829, 0.118, 16.742], [2.053, 3.37, 17.843], [-1.724, 3.37, 17.843], [3.942, 1.55, 17.85], [0.166, 1.55, 17.851], [-1.723, 5.757, 19.171], [2.054, 5.757, 19.171], [0.165, 3.926, 19.255], [3.941, 3.926, 19.256], [3.941, 0.666, 20.284], [0.165, 0.665, 20.285], [2.054, 2.473, 20.361], [5.83, 2.473, 20.361], [0.165, 4.825, 21.645], [3.942, 4.825, 21.645], [2.054, 0.094, 21.714], [5.83, 0.093, 21.715], [2.053, 3.373, 22.749], [-1.723, 3.373, 22.749], [3.943, 1.541, 22.83], [0.167, 1.541, 22.83], [-1.723, 5.747, 24.147], [2.053, 5.747, 24.149], [0.164, 3.93, 24.161], [3.941, 3.929, 24.161]]}, "structure_relaxed_in_r2scan": {"lattice_angstrom": [[7.553, 0.0, 0.0], [-3.777, 6.541, 0.0], [-1.71, 1.516, 42.077]], "species": ["Si", "Si", "Ti", "Ti", "Ti", "Ti", "Si", "Si", "Ti", "Ti", "Si", "Si", "H", "H", "H", "H", "H", "H", "H", "H", "H", "C", "C", "C", "C", "C", "C", "C", "C", "C", "C", "C", "C", "C", "C", "C", "C", "C", "C", "C", "C", "C", "C", "C", "C", "C", "C", "C", "C", "C", "C", "C", "C", "C", "C", "C", "C", "C", "C", "C", "C", "C", "C", "C", "C", "C", "C", "C", "C", "C", "C", "C", "C", "C", "C", "C", "C", "C", "C", "C", "C", "C", "C", "C", "C", "C", "C", "C", "C", "C", "C", "C", "C", "C", "C", "C", "C", "C", "C", "C", "C", "C", "C", "C", "C", "C", "C", "C", "C", "C", "C", "C", "C", "C", "C", "C", "C", "C", "C", "C", "C", "C", "C", "C", "C", "C", "C", "C", "C", "C", "C", "C", "C", "C", "C", "C", "C", "C", "C", "C", "C", "C", "C", "C", "C", "C", "C", "C", "C", "C", "C", "C", "C", "C", "C", "C", "C", "C", "C", "C", "C", "C", "C", "C", "C", "C", "C", "C", "C", "C", "C", "C", "C", "C", "C", "C", "C", "C", "C", "C", "C", "C", "C", "C", "C", "C", "C", "C", "C", "C", "C", "C", "C", "C", "C", "C", "C", "C", "C", "C", "C", "C", "C", "C", "C", "C", "C", "C", "C", "C", "C", "C", "C", "C", "C", "C", "C", "C", "C", "H", "H", "H", "H", "H", "H", "H", "H", "H", "Si", "Si", "Ti", "Ti", "Si", "Si", "Ti", "Ti", "Ti", "Si", "Ti", "Si", "Si", "Si", "Ti", "Ti", "Ti", "Ti", "Si", "Si", "Si", "Si", "Ti", "Ti", "Ti", "Ti", "Si", "Si", "Si", "Si", "Ti", "Ti", "Ti", "Ti", "Si", "Si"], "cartesian_positions_angstrom": [[-1.899, 5.681, -16.834], [1.878, 5.681, -16.834], [3.767, 0.937, -16.826], [-0.01, 0.937, -16.827], [1.877, 3.276, -15.524], [-1.899, 3.275, -15.524], [-0.014, 5.179, -15.272], [3.763, 5.178, -15.27], [1.873, 0.27, -14.45], [5.646, 0.27, -14.45], [-0.012, 1.916, -14.414], [3.764, 1.919, -14.413], [-1.264, 6.54, -11.622], [5.043, 0.015, -11.618], [1.251, 2.175, -11.614], [2.525, 4.356, -11.625], [-0.001, 4.358, -11.622], [5.038, 4.363, -11.626], [7.552, 0.014, -11.621], [-1.256, 2.176, -11.617], [3.783, 2.182, -11.616], [1.262, 2.181, -10.512], [2.52, 4.357, -10.521], [0.007, 4.362, -10.519], [-1.262, 6.54, -10.511], [5.037, 4.362, -10.522], [3.777, 6.544, -10.516], [1.262, 6.541, -10.507], [-1.259, 2.182, -10.515], [3.778, 2.182, -10.514], [1.257, 0.728, -10.029], [3.775, 0.73, -10.033], [1.265, 5.088, -10.031], [-1.257, 5.086, -10.034], [6.293, 0.729, -10.026], [0.0, 2.909, -10.032], [3.776, 5.09, -10.037], [2.521, 2.907, -10.028], [5.034, 2.91, -10.028], [1.257, 5.092, -8.477], [2.517, 2.906, -8.48], [1.259, 0.729, -8.474], [6.291, 0.729, -8.469], [-1.258, 5.088, -8.476], [0.0, 2.903, -8.481], [3.778, 0.728, -8.479], [3.778, 5.09, -8.483], [5.034, 2.905, -8.478], [0.0, 1.451, -7.959], [-2.517, 5.816, -7.963], [2.518, 1.452, -7.963], [-0.004, 5.819, -7.963], [1.257, 3.635, -7.968], [2.519, 5.816, -7.969], [3.777, 3.637, -7.969], [-1.26, 3.633, -7.964], [5.032, 1.455, -7.964], [-2.517, 5.812, -6.422], [-0.001, 1.454, -6.42], [1.261, 3.633, -6.43], [3.777, 3.635, -6.426], [2.515, 1.454, -6.423], [0.0, 5.811, -6.423], [2.519, 5.816, -6.428], [5.033, 1.455, -6.423], [-1.26, 3.637, -6.422], [1.26, 6.542, -5.914], [2.516, 4.362, -5.917], [1.257, 2.184, -5.914], [-1.258, 6.542, -5.918], [0.003, 4.357, -5.914], [3.777, 6.543, -5.914], [3.773, 2.183, -5.912], [-1.26, 2.182, -5.913], [5.035, 4.361, -5.909], [5.035, 0.0, -4.37], [-2.52, 4.357, -4.366], [7.552, -0.001, -4.369], [1.257, 2.181, -4.372], [2.516, 4.358, -4.372], [3.783, 2.18, -4.369], [0.003, 4.357, -4.372], [2.516, 0.006, -4.375], [-1.258, 2.179, -4.369], [5.038, 2.907, -3.85], [3.774, 5.086, -3.854], [6.292, 0.726, -3.851], [0.001, 2.908, -3.853], [-1.257, 5.091, -3.863], [1.259, 0.729, -3.852], [2.519, 2.903, -3.856], [1.258, 5.088, -3.855], [3.774, 0.727, -3.853], [5.036, 2.907, -2.313], [3.777, 5.088, -2.313], [6.294, 0.727, -2.313], [0.0, 2.907, -2.313], [-1.259, 5.088, -2.313], [1.259, 0.727, -2.313], [2.518, 2.907, -2.313], [1.259, 5.088, -2.313], [3.777, 0.727, -2.313], [-1.259, 3.634, -1.799], [-2.518, 5.814, -1.799], [0.0, 1.454, -1.799], [1.259, 3.634, -1.799], [0.0, 5.814, -1.799], [2.518, 1.454, -1.799], [3.777, 3.634, -1.799], [2.518, 5.814, -1.799], [5.036, 1.454, -1.799], [-1.259, 3.634, -0.257], [-2.518, 5.814, -0.257], [0.0, 1.454, -0.257], [1.259, 3.634, -0.257], [0.0, 5.814, -0.257], [2.518, 1.454, -0.257], [3.777, 3.634, -0.257], [2.518, 5.814, -0.257], [5.036, 1.454, -0.257], [0.0, 4.361, 0.257], [-1.259, 6.541, 0.257], [1.259, 2.18, 0.257], [2.518, 4.361, 0.257], [1.259, 6.541, 0.257], [3.777, 2.18, 0.257], [5.036, 4.361, 0.257], [0.0, 0.0, 0.257], [-1.259, 2.18, 0.257], [0.0, 4.361, 1.799], [-1.259, 6.541, 1.799], [1.259, 2.18, 1.799], [2.518, 4.361, 1.799], [1.259, 6.541, 1.799], [3.777, 2.18, 1.799], [5.036, 4.361, 1.799], [0.0, 0.0, 1.799], [-1.259, 2.18, 1.799], [1.259, 5.088, 2.313], [3.777, 0.727, 2.313], [2.518, 2.907, 2.313], [3.777, 5.088, 2.313], [6.294, 0.727, 2.313], [5.036, 2.907, 2.313], [-1.259, 5.088, 2.313], [1.259, 0.727, 2.313], [0.0, 2.907, 2.313], [1.26, 5.088, 3.852], [3.776, 0.726, 3.85], [2.516, 2.91, 3.852], [3.777, 5.087, 3.854], [6.295, 0.724, 3.854], [5.034, 2.907, 3.852], [-1.26, 5.086, 3.853], [1.257, 0.726, 3.854], [-0.002, 2.907, 3.854], [5.033, 1.453, 4.369], [-2.517, 5.814, 4.371], [3.774, 3.632, 4.37], [-0.0, 1.455, 4.372], [-1.26, 3.633, 4.369], [2.516, 5.812, 4.371], [1.257, 3.635, 4.368], [0.0, 5.815, 4.367], [2.517, 1.456, 4.366], [-2.52, 5.816, 5.912], [5.036, 1.454, 5.912], [-0.002, 1.453, 5.914], [3.774, 3.634, 5.913], [-1.258, 3.634, 5.913], [2.516, 1.454, 5.908], [2.516, 5.817, 5.913], [1.261, 3.632, 5.912], [-0.002, 5.815, 5.911], [1.257, 2.178, 6.425], [3.774, 2.18, 6.42], [-1.263, 6.542, 6.423], [-2.519, 4.363, 6.419], [5.033, 0.001, 6.422], [-1.259, 2.18, 6.423], [3.776, 6.541, 6.423], [0.001, 4.361, 6.422], [2.517, 4.364, 6.423], [3.776, 2.181, 7.96], [1.258, 2.182, 7.963], [2.518, -0.002, 7.964], [2.516, 4.359, 7.963], [-1.262, 2.18, 7.96], [-0.002, 4.364, 7.962], [5.036, 4.361, 7.962], [1.256, 6.541, 7.961], [7.552, -0.0, 7.965], [2.518, 2.906, 8.476], [1.259, 5.089, 8.474], [-1.261, 5.089, 8.478], [5.032, 2.906, 8.474], [3.774, 0.729, 8.474], [1.26, 0.728, 8.476], [3.773, 5.087, 8.474], [-0.003, 2.909, 8.473], [6.29, 0.726, 8.475], [2.514, 2.91, 10.026], [5.032, 2.909, 10.024], [-1.259, 5.088, 10.031], [0.0, 2.909, 10.026], [3.772, 0.727, 10.027], [1.254, 0.729, 10.031], [3.775, 5.088, 10.028], [6.293, 0.727, 10.031], [1.257, 5.089, 10.029], [-2.518, 5.816, 10.512], [3.774, 3.633, 10.507], [1.257, 3.637, 10.515], [-1.261, 3.632, 10.514], [-0.0, 5.818, 10.514], [2.514, 5.817, 10.513], [2.515, 1.457, 10.514], [5.032, 1.455, 10.509], [-0.006, 1.457, 10.521], [3.775, 3.628, 11.608], [1.257, 3.64, 11.617], [-1.261, 3.628, 11.616], [0.004, 5.813, 11.62], [2.52, 1.463, 11.618], [-2.52, 5.807, 11.623], [5.034, 1.461, 11.613], [-0.012, 1.466, 11.624], [2.51, 5.815, 11.627], [3.944, 3.888, 14.362], [0.168, 3.892, 14.362], [-1.718, 5.539, 14.394], [2.063, 5.538, 14.39], [3.946, 0.629, 15.214], [0.169, 0.629, 15.215], [5.832, 2.53, 15.469], [2.055, 2.53, 15.469], [3.941, 4.868, 16.772], [2.054, 0.124, 16.779], [0.164, 4.868, 16.773], [5.83, 0.124, 16.777], [2.056, 3.382, 17.852], [-1.721, 3.382, 17.852], [3.939, 1.57, 17.834], [0.162, 1.57, 17.834], [-1.72, 5.749, 19.201], [2.056, 5.749, 19.2], [0.166, 3.924, 19.279], [3.943, 3.924, 19.279], [3.942, 0.667, 20.282], [0.166, 0.667, 20.282], [2.057, 2.472, 20.357], [5.834, 2.471, 20.357], [0.166, 4.844, 21.664], [3.943, 4.843, 21.664], [2.058, 0.107, 21.737], [5.834, 0.107, 21.738], [2.057, 3.391, 22.742], [-1.72, 3.391, 22.742], [3.944, 1.567, 22.819], [0.167, 1.567, 22.819], [-1.716, 5.747, 24.187], [2.061, 5.747, 24.187], [0.166, 3.935, 24.17], [3.943, 3.935, 24.17]]}}], "run_times": ["structure search with the learned potential PET-MAD, 2 runs (264 to 284 atoms): 1,119 to 1,857 s each on 16 vCPUs (Intel Xeon).", "r²SCAN relaxation in our DFT code (264 atoms): 202 s on 16 vCPUs (AMD EPYC).", "r²SCAN single point in our DFT code (264 atoms): 812 s on 16 vCPUs (AMD EPYC)."]}